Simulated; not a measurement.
{"formula": "MgRh2Ga3", "space_group": "Cmmm", "property": "orbital make-up of the electronic states", "method": {"name": "r²SCAN, with Löwdin's projections of the states", "program": "our DFT code", "known_error": "In our tests on 61 crystals, our DFT code and VASP agreed within 0.05 eV on a centre and 1 point on a share nine times in ten, but another choice of orbitals often changes a share by 10 to 60% of itself, and typically moves a centre by 0.1 eV, or by 0.3 for an early metal's d and 0.7 for a metal's p."}, "notes": ["Our DFT code projects the states on free atoms' orbitals, made orthogonal by Löwdin's method, and our own script averages over energy, so counts and shares are approximate.", "A shell's centre is the mean energy of the middle 80% of its filled states, over all its element's atoms, and its marks are the means around their 10% and 90% points. Its count includes its share of the bonds, so a formally empty shell has one too.", "Energies are from the Fermi level, and states are counted down to −12 eV, or −17 for Ga 4s and Ga 4p. A shell may have gaps between its marks, so its centre is a mean and needn't be a level. Weight in a distant band can pull a mark far out, and the centre too.", "Densities of states are of both spins, and are converged to about 5%, except beside narrow peaks and in dips. Those at the Fermi level are averaged over about 0.1 eV, so beside a steep edge they take in its tail.", "The rest of the states lies in shells that aren't named, such as most elements' outer s, or in no orbital, as between the atoms. Most metals' empty p shells aren't projected on, so their neighbours' counts and shares take in part of that weight."], "structure": {"cell": {"a": 8.376, "b": 8.861, "c": 2.826}, "sites": [["Mg", "2a", 0, 0, 0], ["Rh", "4j", 0, 0.2648, 0.5], ["Ga", "2b", 0.5, 0, 0], ["Ga", "4e", 0.25, 0.25, 0]], "relaxed_in": "r²SCAN", "starting_structure": "a calculated one from the Alexandria database"}, "values": {"filled_shells": {"Rh 4d": {"electrons_per_atom": 8.5, "centre_eV": -3.2, "lower_mark_eV": -5.3, "upper_mark_eV": -1.5}, "Ga 4s": {"electrons_per_atom": 1.1, "centre_eV": -7.22, "lower_mark_eV": -9.5, "upper_mark_eV": -3.5}, "Ga 4p": {"electrons_per_atom": 2.1, "centre_eV": -3.94, "lower_mark_eV": -7.9, "upper_mark_eV": -0.9}}, "states_at_the_fermi_level_per_eV_per_atom": 0.29, "mean_states_per_eV_per_atom_in_ranges_from_the_fermi_level": {"−1.5 to 0 eV": 0.32, "−0.3 to 0 eV": 0.28, "0 to 0.3 eV": 0.36, "0 to 1.5 eV": 0.42}, "shares_at_the_fermi_level_percent": {"Ga 4p": 47, "Rh 4d": 37, "Ga 4s": 4, "the rest": 12}, "states_at_the_fermi_level_per_eV_per_atom_of_its_element": {"Rh 4d": 0.33, "Ga 4s": 0.023, "Ga 4p": 0.28}}, "ground_state": {"method": "r²SCAN", "program": "our DFT code", "energy_above_hull_meV_per_atom": 74, "magnetic_order": "none"}, "notes_on_the_results": {"notes": ["Within 1.5 eV of the Fermi level the density of states, per eV and atom and averaged over about 0.1 eV, is highest (0.61) at +1.45 eV. Within 1.5 eV of the Fermi level it is lowest (0.28) at −0.20 eV.", "The remaining notes are on the crystal's structure and ground state.", "The crystal's relaxation began in space group Cmcm with 12 atoms in the primitive cell, and ended within 0.03 Å of the higher symmetry of space group Cmmm."]}, "run_times": {"this_property": ["Our DFT code, r²SCAN single point with density of states (6 atoms, 468 k-points, 2,783-point k-mesh for the density of states): 27 s on 16 vCPUs (Intel Xeon)."]}}